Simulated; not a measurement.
{"formula": "BaLaPd2In4", "space_group": "Amm2", "property": "relaxed structure and formation energy", "method": {"name": "r²SCAN", "program": "dft", "known_error": "On alloys and other crystals with few anions or none in our tests, it missed measured formation enthalpies by 0.05 eV per atom and volumes by 1.5% on average. Its competing phases and elements may have used any of our builds. Put on one zero, their energies agreed within 0.13 meV per atom in nine of ten, but about one magnetic run in fifty ended in another state."}, "notes": ["A learned potential took the relaxation's first steps, and DFT finished it. No distortion of lower symmetry was looked for, except any that an order of spins or orbitals brings, so the crystal may be unstable against one.", "The hull is built from a list of measured and predicted phases of these elements, in the same method. Most of those were relaxed by a learned potential and then loosely by DFT, which in a few left the potential's cell as it was.", "In our tests the cohesive energies of 22 transition metals missed by 0.4 eV per atom on average, and a compound carries its elements' errors in proportion.", "The states at the Fermi level are averaged over about 0.1 eV.", "A label such as Pd1 counts that element's sites, in the structure's order.", "Our list of phases has no other structure of this formula, so none was compared."], "values": {"formation_energy_eV_per_atom": -0.699, "energy_above_hull_meV_per_atom": 46, "cohesive_energy_eV_per_atom": 3.67, "band_gap_eV": 0.0, "states_at_fermi_level_per_eV_per_atom": 0.55, "unenhanced_sommerfeld_coefficient_mJ_per_K2_per_mol_of_atoms": 1.3, "density_g_per_cm3": 7.79, "volume_Å3_per_atom": 25.26, "magnetic_order": "none", "dimensions_of_bonding": 3, "is_polar": true, "nearest_neighbours_Å": {"Pd–In": 2.78, "Ba–Pd": 3.06, "La–Pd": 3.06}, "neighbours": {"Ba": "3 Pd (1 at 3.06 and 2 at 3.38 Å) and 10 In (4 at 3.51, 2 at 3.54 and 4 at 3.68 Å)", "La": "3 Pd (1 at 3.06 and 2 at 3.38 Å) and 10 In (4 at 3.45, 2 at 3.49 and 4 at 3.65 Å)", "Pd1": "6 In (2 at 2.85 and 4 at 2.89 Å) and 3 Ba (1 at 3.06 and 2 at 3.38 Å)", "Pd2": "6 In (2 at 2.78 and 4 at 2.84 Å) and 3 La (1 at 3.06 and 2 at 3.38 Å)", "In1": "3 Pd (1 at 2.78 and 2 at 2.89 Å), 4 In (1 at 3.21, 2 at 3.26 and 1 at 3.49 Å), 2 La at 3.45 Å and 3 Ba (1 at 3.54 and 2 at 3.68 Å)", "In2": "3 Pd (2 at 2.84 and 1 at 2.85 Å), 4 In (1 at 3.03, 2 at 3.26 and 1 at 3.49 Å), 3 La (1 at 3.49 and 2 at 3.65 Å) and 2 Ba at 3.51 Å"}, "lowest_mixture_of_other_formulas": [{"formula": "La2Pd3In4", "space_group": "Pnma", "share_of_atoms": 0.562, "formation_energy_eV_per_atom": -0.801, "structure_is_from": "OQMD"}, {"formula": "BaPdIn2", "space_group": "Cmcm", "share_of_atoms": 0.25, "formation_energy_eV_per_atom": -0.685, "structure_is_from": "the Materials Project"}, {"formula": "BaIn2", "space_group": "Imma", "share_of_atoms": 0.188, "formation_energy_eV_per_atom": -0.655, "structure_is_from": "the Materials Project"}], "energy_above_that_mixture_meV_per_atom": 46}, "structure": {"cell": {"a": 7.923, "b": 4.61, "c": 11.063}, "sites": [["Ba", "2a", 0, 0, 0], ["La", "2b", 0.5, 0, 0.124], ["Pd", "2a", 0, 0, 0.2767], ["Pd", "2b", 0.5, 0, 0.8474], ["In", "4c", 0.2026, 0, 0.7146], ["In", "4c", 0.309, 0, 0.4084]], "relaxed_in": "r²SCAN", "before_relaxation": {"source": "a calculated one from the Open Quantum Materials Database", "space_group": "Amm2", "cell": {"a": 7.99, "b": 4.648, "c": 10.977}, "sites": [["Ba", "2a", 0, 0, 0], ["La", "2b", 0.5, 0, 0.1327], ["Pd", "2a", 0, 0, 0.2812], ["Pd", "2b", 0.5, 0, 0.8511], ["In", "4c", 0.2029, 0, 0.7138], ["In", "4c", 0.3085, 0, 0.4177]]}}, "notes_on_the_results": {"notes": ["The formation energy is relative to bcc Ba, double hcp La, fcc Pd (ferromagnetic in r²SCAN, unlike the real metal; the moments lower that metal by about 10 meV per Pd atom) and tetragonal In.", "No lower state came from starting with parallel spins."]}, "run_times": {"relaxation_and_ground_state": ["The learned potential PET-MAD, first guess at the structure, which DFT may not use (8 atoms): 14 s on 4 vCPUs (AMD EPYC).", "r²SCAN single point, 5 runs (8 atoms): from 9 s (192 k-points, light settings) to 27 s (75 k-points, spin-polarised) on 4 vCPUs (AMD EPYC), summing to 98 s.", "r²SCAN relaxation, 2 runs (8 atoms): 24 s (240 k-points, 6 steps) and 25 s (480 k-points, 7 steps) on 16 vCPUs (AMD EPYC).", "r²SCAN single point with band energies (8 atoms, 240 k-points, bands at 217 k-points): 22 s on 16 vCPUs (AMD EPYC).", "Together these used 26 vCPU-minutes."]}}